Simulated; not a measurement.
{"formula": "CuTiF6", "space_group": "C2/c", "property": "electric field gradients and quadrupole couplings", "method": {"name": "r²SCAN+U (U = 3 eV on Cu and 1.4 eV on Ti)", "program": "dft", "known_error": "In our tests on 74 crystals, none a known magnet or with a U, 83 quadrupole couplings lay typically 10% from the measured ones, but small ones can be far off, and in four salts with nearly degenerate d orbitals Fe's Mössbauer splittings were mostly 1.6 to 3 times too large."}, "notes": ["The gradients are for atoms at rest. Vzz is the tensor's principal value of largest size. A coupling is the size of eQVzz/h, for the isotope's tabulated quadrupole moment Q (Stone, IAEA, INDC(NDS)-0833, 2021). A site's number counts its element's sites in the structure's order.", "The gradients are those of the magnetic state, whose order, uneven filling of the orbitals or slight distortion can give a site a gradient or an asymmetry that the structure's symmetry forbids. Where it makes a site's atoms differ, the largest is given. An NQR line leaves out the hyperfine field of that order, which would split it.", "The remaining notes are on the crystal's structure and ground state.", "In our tests on five chlorides and bromides, the gap in r²SCAN with a U was up to 1.5 eV too narrow. We have tested no fluoride, whose gap may be several eV too narrow.", "r²SCAN+U can choose the wrong magnetic order, or give one to a crystal that really has none.", "With a U, an order of the d orbitals can distort a crystal far more than it really does."], "caution": "The crystal's structure or ground state is in some doubt; see the notes after the results.", "structure": {"cell": {"a": 4.934, "b": 8.538, "c": 9.231, "beta": 93.14}, "sites": [["Cu", "4e", 0, 0.3416, 0.25], ["Ti", "4a", 0, 0, 0], ["F", "8f", 0.1392, 0.1594, 0.1193], ["F", "8f", 0.1858, 0.1507, 0.6223], ["F", "8f", 0.2006, 0.4864, 0.1141]], "relaxed_in": "r²SCAN+U (U = 3 eV on Cu and 1.4 eV on Ti)", "starting_structure": "a calculated one from the Alexandria database"}, "values": {"sites": {"Cu": {"Vzz_1e21_V_per_m2": 30.1, "asymmetry": 0.14, "Vzz_axis": "towards a neighbouring F", "isotope": "63Cu", "quadrupole_coupling_size_MHz": 160, "highest_NQR_line_MHz": 80.4}, "Ti": {"Vzz_1e21_V_per_m2": 3.78, "asymmetry": 0.33, "isotope": "49Ti", "quadrupole_coupling_size_MHz": 22.6, "highest_NQR_line_MHz": 4.79}, "F1": {"Vzz_1e21_V_per_m2": 7.67, "asymmetry": 0.21}, "F2": {"Vzz_1e21_V_per_m2": 11.2, "asymmetry": 0.27}, "F3": {"Vzz_1e21_V_per_m2": 8.73, "asymmetry": 0.26}}}, "ground_state": {"method": "r²SCAN+U", "program": "dft", "energy_above_hull_meV_per_atom": 9, "magnetic_order": "antiferromagnetic"}, "notes_on_the_results": {"notes": ["By Löwdin's projections, Cu's d orbitals hold 9.10 electrons, and dxy + dx²−y² − (dxz + dyz)/2 − dz² is +0.83, with z along the axis of Vzz. These counts move charge from anions to cations, so they compare only between sites with like neighbours, and to about 0.03 electron. A positive imbalance makes Vzz more positive, but uneven p orbitals, which aren't counted, often outweigh it.", "The remaining notes are on the crystal's structure and ground state.", "The crystal's relaxation began in space group P-31c with 16 atoms in the primitive cell, and didn't keep that symmetry.", "The crystal lies 9 meV per atom above another structure of this formula, one built by analogy in space group P-1.", "The electrons with a U may settle in several states, and this is the lowest that a search found in this cell."]}, "run_times": {"this_property": ["r²SCAN+U single point with electric field gradients (16 atoms, 192 k-points, spin-polarised): 35 s on 16 vCPUs (AMD EPYC).", "r²SCAN+U single point (16 atoms, 192 k-points, spin-polarised): 42 s on 16 vCPUs (AMD EPYC).", "Together these used 21 vCPU-minutes."]}}